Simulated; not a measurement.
{"formula": "Tl2CaHgF6", "space_group": "P-1", "property": "Bader charges", "method": {"name": "r²SCAN, with Bader's analysis of the density", "program": "our DFT code", "known_error": "In our tests on over 100 crystals, our DFT code's and VASP's mean charges of an element differed by 0.01 e in the median, and by about 0.3 e at most, in perchlorates, where our DFT code's match a calculation with all the electrons."}, "notes": ["A Bader charge is not an oxidation state: in a salt it's usually smaller, and in an alloy it also counts how the atoms share the space.", "Our own script averages the atoms' charges, and gives any maximum of the density on a bond between two like atoms of a non-metal or metalloid to those atoms.", "The values leave out spin–orbit coupling.", "The remaining notes are on the crystal's structure and ground state.", "Without spin–orbit coupling, the gap in r²SCAN of a halide of Tl or Pb is typically about 10% too narrow."], "structure": {"cell": {"a": 6.255, "b": 6.262, "c": 6.28, "alpha": 89.27, "beta": 60.55, "gamma": 60.12}, "sites": [["Tl", "2i", 0.4908, 0.2635, 0.7645], ["Ca", "1a", 0, 0, 0], ["Hg", "1g", 0, 0.5, 0.5], ["F", "2i", 0.0092, 0.2934, 0.1893], ["F", "2i", 0.0581, 0.1736, 0.6784], ["F", "2i", 0.4911, 0.7104, 0.8035]], "relaxed_in": "r²SCAN", "starting_structure": "a calculated one from the Alexandria database"}, "values": {"mean_charges_e": {"Tl": 0.88, "Ca": 1.67, "Hg": 1.32, "F": -0.79}, "mean_basin_volumes_Å3": {"Tl": 28.5, "Ca": 11.4, "Hg": 17.7, "F": 15.1}}, "ground_state": {"method": "r²SCAN", "program": "our DFT code", "energy_above_hull_meV_per_atom": 43, "magnetic_order": "none"}, "notes_on_the_results": {"notes": ["The remaining notes are on the crystal's structure and ground state.", "The crystal's relaxation began in space group P1 with 10 atoms in the primitive cell, and ended within 0.03 Å of the higher symmetry of space group P-1."]}, "run_times": {"this_property": ["Our DFT code, r²SCAN single point with Bader charges (10 atoms, 6×6×6 k-mesh): 8 s on 16 vCPUs (AMD EPYC)."]}}